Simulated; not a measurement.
{"formula": "RbHgFe2I8", "space_group": "P1", "property": "Bader charges", "method": {"name": "r²SCAN+U+rVV10 (U = 2.5 eV on Fe), with Bader's analysis of the density", "program": "our DFT code", "known_error": "In our tests on over 100 crystals, our DFT code's and VASP's mean charges of an element differed by 0.01 e in the median, and by about 0.3 e at most, in perchlorates, where our DFT code's match a calculation with all the electrons."}, "notes": ["Sites are numbered by element in the order of the structure's list, and are given only where an element's atoms differ by 0.05 e or more.", "A Bader charge is not an oxidation state: in a salt it's usually smaller, and in an alloy it also counts how the atoms share the space.", "Our own script averages the atoms' charges, and gives any maximum of the density on a bond between two like atoms of a non-metal or metalloid to those atoms.", "The values leave out spin–orbit coupling.", "The remaining notes are on the crystal's structure and ground state.", "In our tests on five chlorides and bromides, the gap in r²SCAN with a U was up to 1.5 eV too narrow.", "With spin–orbit coupling a gap in r²SCAN+U+rVV10 is usually too narrow, so it needn't be nearer the real one than the gap without.", "r²SCAN+U+rVV10 can choose the wrong magnetic order, or give one to a crystal that really has none.", "With a U, an order of the d orbitals can distort a crystal far more than it really does."], "values": {"mean_charges_e": {"Rb": 0.83, "Hg": 0.47, "Fe": 1.08, "I": -0.43}, "charges_of_unlike_sites_e": {"Fe1": 1.13, "Fe2": 1.02, "I1": -0.43, "I2": -0.57, "I3": -0.31, "I4": -0.47, "I5": -0.36, "I6": -0.39, "I7": -0.61, "I8": -0.33}, "mean_basin_volumes_Å3": {"Rb": 29.0, "Hg": 26.2, "Fe": 15.1, "I": 50.4}}, "structure": {"cell": {"a": 6.968, "b": 6.978, "c": 11.233, "alpha": 81.69, "beta": 82.95, "gamma": 73.75}, "sites": [["Rb", "1a", 0, 0, 0], ["Hg", "1a", 0.9631, 0.024, 0.5267], ["Fe", "1a", 0.4612, 0.2845, 0.2597], ["Fe", "1a", 0.705, 0.5753, 0.7542], ["I", "1a", 0.2687, 0.6483, 0.2446], ["I", "1a", 0.3291, 0.7696, 0.7601], ["I", "1a", 0.3634, 0.0772, 0.4595], ["I", "1a", 0.451, 0.1334, 0.0686], ["I", "1a", 0.7152, 0.189, 0.7217], ["I", "1a", 0.8364, 0.254, 0.2919], ["I", "1a", 0.8642, 0.5492, 0.9552], ["I", "1a", 0.9193, 0.6362, 0.5434]], "relaxed_in": "r²SCAN+U+rVV10 (U = 2.5 eV on Fe)", "starting_structure": "a calculated one from the Alexandria database"}, "ground_state": {"method": "r²SCAN+U+rVV10", "program": "our DFT code", "energy_above_hull_meV_per_atom": 88, "magnetic_order": "ferrimagnetic"}, "notes_on_the_results": {"notes": ["The basins leave out 5% of the cell, where the density is under 0.001 electrons per bohr³.", "The remaining notes are on the crystal's structure and ground state.", "The crystal's relaxation began in space group C2/m with 12 atoms in the primitive cell, and didn't keep that symmetry."]}, "run_times": {"this_property": ["Our DFT code, r²SCAN+U+rVV10 single point with Bader charges (24 atoms, 48 k-points, spin-polarised): 19 min on 16 vCPUs (Intel Xeon)."]}}